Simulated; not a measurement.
{"subject": "Diffusion of one B adatom on Fe(110)", "series": ["Adatoms on Fe(110), in which the adatom changes", "B adatoms on metals' bcc (110) faces, in which the substrate's metal changes"], "substrate": "The cell has Fe₆₄ and one adatom, in 9.91 × 9.91 Å at 109°, and is 21.6 Å high. It was cut from the bcc crystal (a = 2.861 Å in RPBE), with close-packed rows along x, and its lowest 32 atoms are held. In RPBE the slab's moments of over 0.3 μB are all parallel. The clean slab was relaxed in each semilocal method, also from one random shake, which found nothing lower by over 0.02 eV. No other reconstruction was tried, whatever the real face does.", "method": {"RPBE": "Plane-wave PAW in the DFT code, with a cutoff of 420 eV (the middle of a smooth one), 3 × 3 k-points centred on Γ, Gaussian smearing of 0.15 eV extrapolated to zero, and a dipole correction. Spin is collinear, with a free moment. Each site and saddle is converged to 0.03 eV/Å on DFT's own forces, and each saddle's DFT curvature along its path is negative or nearly zero, unless a doubt says otherwise. Forces had an SCF tolerance of 1e-6 eV an atom, which is looser than the default. Each energy had the default, and the program's search for lower electronic states. In a magnetic slab that search keeps the order of the slab's moments.", "r²SCAN+rVV10": "Converged in the same way at its own lattice constant (-0.2%), with a cutoff of 510 eV. Its points began at RPBE's, and it had no search of its own for other sites or paths.", "search": "The learned potential PET-OMat-S v1.0.0, corrected to this case's 9 RPBE points, proposed the structures. From 6 unlike places it found 1 site and traced 2 paths between sites. Exchange with the surface's atoms isn't covered. Every energy here is DFT's, but which sites a saddle joins, and the stability of each point in other directions, rest on that corrected potential.", "left_out": "The energies have no zero-point or thermal part, and no spin–orbit coupling. The cell is neutral, and the surface has no defects but those named."}, "known_errors": ["Against 87 measured barriers on flat faces, mostly of metals, r²SCAN+rVV10's median error is 26% (0.08 eV), more often too high than too low, which misses our mark of 20%. Between cases that share an adatom or a substrate and differ by over 0.1 eV, it has the right order in 169 of 186 pairs, with a mean error of 47% of the mean difference. The measurements have errors too, and those of different laboratories sometimes differ severalfold. On the 67 that all three have, the median errors are 25% in r²SCAN+rVV10, 26% in PBEsol and 19% in RPBE.", "Against 26 measured adsorption energies of metal atoms, nearly all on metals, r²SCAN+rVV10's median error is 26% (0.53 eV; always guessing the measured median gives 15%), and it binds too strongly in 21. That misses our mark of 10%.", "A harder search from other starts, begun on another potential, was made for 24 random cases of this sort. It changed none of 31 barriers by over 0.03 eV, and 2 more had a value in only one of the searches. Rearranged structures are only met by chance, and it met one over 0.1 eV below the usual search's lowest in 1 of those cases. In one its lowest site was 1.6 eV (20%) higher.", "In 15 random cases on flat metals, two more layers with a finer k-mesh and more vacuum changed barriers by a mean of 0.01 eV (2% of their mean size) and at most 0.03 eV, and adsorption energies by a mean of 0.04 eV (1% or less of their mean size) and at most 0.14 eV. In 1 case the larger cell gave no barrier. In one more the two cells' lowest sites were unlike structures, 2.8 eV apart.", "In 11 random cases on flat metals, a wider cell changed barriers by a mean of 0.01 eV (3% of their mean size) and at most 0.07 eV, and adsorption energies by a mean of 0.04 eV (1% of their mean size) and at most 0.11 eV. In one more the two cells' lowest sites were unlike structures, 1.1 eV apart."], "meanings": "An adsorption energy is from the clean slab and the free atom, and is negative where the atom binds. A barrier for hopping is the highest saddle on the lowest route that was found from the adatom's lowest site to a copy of it, less that site's energy. A structure counts as rearranged, and not as a site, if an atom of the slab has left its place, or if the adatom lies over 2 Å below where it would touch the slab from above (by covalent radii).", "energies_eV": {"barrier for hopping, in the easiest direction": {"RPBE": 0.714, "r²SCAN+rVV10": 0.648}, "adsorption energy": {"RPBE": -5.838, "r²SCAN+rVV10": -6.145}}, "rates_per_second": {"about": "At 25, 100, 250 and 400 °C, for crossing one copy of that saddle from the site that its barrier counts from, by transition-state theory with no tunnelling or recrossing. Every method takes RPBE's prefactors, which treat the adatom alone, on a held slab, as a quantum harmonic oscillator. The prefactors haven't been checked against measurements, and an error of 0.1 eV in a barrier changes a rate 49-fold at 25 °C and 5.6-fold at 400 °C.", "hopping, in the easiest direction": {"prefactor": "1.2e13, 1.1e13, 1.1e13, 1.1e13 (from vibrations of 11.9, 12.7 and 18.1 THz at the site, and 14.9 and 17.4 THz across the saddle)", "RPBE": "1.0e1, 2.6e3, 1.4e6, 4.9e7", "r²SCAN+rVV10": "1.3e2, 2.0e4, 6.3e6, 1.5e8"}}, "routes_in_RPBE": {"barrier for hopping, in the easiest direction": "Routes of this height span the whole plane. On the corrected potential one of them has 1 move, of 2.5 Å, and advances by (-0.8, 2.3) Å."}, "sites_and_saddles_in_RPBE": {"lowest site": {"place": "a long bridge (the lattice's own site)", "nearest_neighbours_A": "1 Fe at 1.90, 1 Fe at 1.91, 2 Fe at 2.09", "height_over_the_clean_slab's_outermost_atom_A": 0.85, "most_displaced_atom_of_the_slab": "Fe, by 0.25 Å", "adatom's_Bader_charge_e": -0.47, "adatom's_Hirshfeld_moment_muB_along_the_top_layer's": -0.19, "change_in_the_work_function_eV": 0.18, "atoms_around_the_adatom_A": "B 0.00 0.00 0.00; Fe 0.97 1.37 -0.91; Fe -0.97 -1.37 -0.91; Fe -1.57 1.11 -0.80; Fe 1.57 -1.11 -0.80; Fe 0.00 0.00 -2.86; Fe 0.00 3.56 -0.83; Fe -3.36 -1.19 -0.83; Fe 0.00 -3.56 -0.83; Fe 3.36 1.19 -0.83; Fe 2.48 0.02 -2.86; Fe -2.48 -0.02 -2.86; Fe -0.81 2.34 -2.86; Fe 0.81 -2.34 -2.86; Fe 1.68 2.37 -2.93; Fe -1.68 -2.37 -2.93"}, "saddle of the hop": {"energy_over_the_lowest_site_eV": 0.714, "place": "a short bridge", "nearest_neighbours_A": "2 Fe at 1.86", "height_over_the_clean_slab's_outermost_atom_A": 1.16, "most_displaced_atom_of_the_slab": "Fe, by 0.20 Å", "adatom's_Bader_charge_e": -0.35, "adatom's_Hirshfeld_moment_muB_along_the_top_layer's": -0.22, "change_in_the_work_function_eV": 0.15, "adatom's_rough_share_of_the_motion_along_the_path": 0.96, "atoms_around_the_adatom_A": "B 0.00 0.00 0.00; Fe -1.37 0.03 -1.26; Fe 1.37 -0.03 -1.26; Fe -0.39 -2.18 -1.03; Fe 0.39 2.18 -1.03; Fe 2.10 -2.35 -1.14; Fe -2.10 2.35 -1.14; Fe 0.41 -1.17 -3.20; Fe -0.41 1.18 -3.20; Fe -2.87 -2.30 -1.16; Fe 2.87 2.30 -1.16; Fe -3.75 0.03 -1.14; Fe 3.75 -0.02 -1.14; Fe -2.08 -1.17 -3.22; Fe 2.08 1.17 -3.22"}}, "clean_surface": {"work_function_eV": {"RPBE": 4.62, "r²SCAN+rVV10": 4.99}, "top_layer's_d_band_centre_from_the_Fermi_level_eV": {"RPBE": {"Fe": -0.7}}, "largest_Hirshfeld_moment_of_an_atom_muB": {"RPBE": 2.73, "r²SCAN+rVV10": 2.88}}, "free_atom": {"moment_muB": {"RPBE": 1.0, "r²SCAN+rVV10": 1.0}}, "run_times": ["r²SCAN+rVV10 relaxation of a bulk metal in the DFT code (1 atoms): 10 s on 8 vCPUs (AMD EPYC).", "r²SCAN+rVV10 relaxation of a clean slab (64 atoms): 313 s on 16 vCPUs (AMD EPYC).", "RPBE relaxation of a bulk metal in the DFT code (1 atoms): 7 s on 8 vCPUs (AMD EPYC).", "RPBE relaxation of a clean slab, 2 runs (64 atoms): 170 to 349 s each on 16 vCPUs (Intel Xeon).", "search for sites and paths on the learned potential PET-OMat-S v1.0.0 (65 atoms): 62 s on 8 vCPUs (Intel Xeon).", "RPBE single points that steer the search in the DFT code, 3 runs (65 atoms): 12 to 17 s each on one H100.", "search for sites and paths on the learned potential PET-OMat-S v1.0.0, corrected to the DFT points so far, 3 runs (65 atoms): 90 to 154 s each on 8 vCPUs (AMD EPYC).", "RPBE points that settle a minimum, and its search for lower states, in the DFT code (65 atoms): 28 s on one H100.", "RPBE points that settle a saddle, and its search for lower states, in the DFT code (65 atoms): 33 s on one H100.", "RPBE single point of a clean slab, with the search for lower states, in the DFT code (64 atoms): 142 s on 16 vCPUs (AMD EPYC).", "RPBE states of a free atom in the DFT code (1 atoms): 189 s on 8 vCPUs (Intel Xeon).", "RPBE single points for the adatom's vibrations in the DFT code, 2 runs (65 atoms): 22 to 29 s each on one H100.", "r²SCAN+rVV10 single point of a clean slab, with the search for lower states, in the DFT code (64 atoms): 958 s on 16 vCPUs (Intel Xeon).", "r²SCAN+rVV10 states of a free atom in the DFT code (1 atoms): 610 s on 8 vCPUs (Intel Xeon).", "r²SCAN+rVV10 points that settle a minimum, and its search for lower states, in the DFT code (65 atoms): 39 s on one H100.", "r²SCAN+rVV10 points that settle a saddle, and its search for lower states, in the DFT code (65 atoms): 49 s on one H100."]}